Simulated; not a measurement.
{"formula": "Rh4In3Sn", "space_group": "I4/mmm", "property": "electric field gradients and quadrupole couplings", "method": {"name": "r²SCAN", "program": "dft", "known_error": "In our tests on 74 crystals, 83 quadrupole couplings of various elements lay typically 10% from the measured ones, and within 25% four times in five, though small ones can be far off."}, "notes": ["The gradients are for atoms at rest. Vzz is the tensor's principal value of largest size. A coupling is the size of eQVzz/h, for the isotope's tabulated quadrupole moment Q (Stone, IAEA, INDC(NDS)-0833, 2021). A site's number counts its element's sites in the structure's order.", "Spin–orbit coupling is left out, which can move the gradients at and beside In and Sn. In our tests it moved some heavy elements' by next to nothing, and Bi's in Bi₂Se₃ by over half."], "caution": "Some of these results are doubtful; see the notes after them.", "values": {"sites": {"Rh": {"Vzz_1e21_V_per_m2": 1.71, "asymmetry": 0.89}, "In1": {"Vzz_1e21_V_per_m2": -5.1, "asymmetry": 0.0, "Vzz_axis": "along c", "isotope": "115In", "quadrupole_coupling_size_MHz": 95.2, "highest_NQR_line_MHz": 15.9}, "In2": {"Vzz_1e21_V_per_m2": -3.17, "asymmetry": 0.0, "Vzz_axis": "along c", "isotope": "115In", "quadrupole_coupling_size_MHz": 59.2, "highest_NQR_line_MHz": 9.87}, "Sn": {"Vzz_1e21_V_per_m2": -3.59, "asymmetry": 0.0}}}, "structure": {"cell": {"a": 4.384, "c": 13.756}, "sites": [["Rh", "8g", 0, 0.5, 0.122], ["In", "2a", 0, 0, 0], ["In", "4e", 0, 0, 0.2487], ["Sn", "2b", 0, 0, 0.5]], "relaxed_in": "r²SCAN", "starting_structure": "a calculated one from the Alexandria database"}, "ground_state": {"method": "r²SCAN", "program": "dft", "energy_above_hull_meV_per_atom": 30, "magnetic_order": "none"}, "notes_on_the_results": {"notes": ["By Löwdin's projections, In1's p orbital along the axis of Vzz holds 0.76 electrons, and the two across it 0.69 each on average; In2's p orbital along the axis of Vzz holds 0.74 electrons, and the two across it 0.69 each on average. These counts move charge from anions to cations, so they compare only between sites with like neighbours, and to about 0.03 electron. In our tests an imbalance of under 0.2 electron followed the gradient poorly.", "At Rh and Sn, a coarser mesh of k-points may change the gradient by up to a quarter, or by 0.04 × 10²¹ V/m² where it is small.", "Where the asymmetry is near 1, Vzz's sign and axis say little."]}, "run_times": {"this_property": ["r²SCAN single point with electric field gradients (8 atoms, 3,087 k-points): 17 s on 16 vCPUs (AMD EPYC).", "r²SCAN single point with electric field gradients (8 atoms, 1,600 k-points): 28 s on 4 vCPUs (AMD EPYC).", "r²SCAN single point (8 atoms, 800 k-points): 25 s on 4 vCPUs (Intel Xeon).", "Together these used 8.1 vCPU-minutes."]}}